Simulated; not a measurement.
{"formula": "Ba4Ga4SnSe12", "space_group": "P-42_1c", "property": "relaxed structure and ground state", "method": {"name": "MS2", "program": "VASP 6.6.1", "in_general": "The crystal is relaxed with density functional theory in VASP, a plane-wave PAW code, using MS2, a meta-GGA functional, with spin. DFT starts from a learned potential's guess (PET-MAD or PET-OMat) where that lies near the starting structure, and from the starting structure too where the guess goes far. A few collinear magnetic orders are tried wherever a moment survives, and the relaxation keeps the starting symmetry unless such an order lowers it. All this is at 0 K, for perfectly ordered crystals, without zero-point energy, spin–orbit coupling, a Hubbard U or long-range dispersion forces. VASP gives the energies, forces and stresses, and our own optimiser moves the atoms and the cell, with the stress corrected for the finite cutoff. In our tests, runs on one structure settled in states up to 0.17 eV per atom apart, and volumes were up to 8% too small."}, "values": {"volume_Å3_per_atom": 29.35, "density_g_per_cm3": 5.1, "formation_energy_eV_per_atom": -1.267, "band_gap_eV": 1.88, "least_direct_gap_eV": 1.88, "magnetic_order": "none"}, "structure": {"cell": {"a": 13.766, "c": 6.505}, "sites": [["Ba", "8e", 0.0197, 0.3062, 0.4572], ["Ga", "8e", 0.1417, 0.7548, 0.9531], ["Sn", "2a", 0, 0, 0], ["Se", "8e", 0.0136, 0.6409, 0.9591], ["Se", "8e", 0.0929, 0.8939, 0.7473], ["Se", "8e", 0.195, 0.7914, 0.298]], "relaxed_in": "MS2", "starting_structure": "a measured one from the Crystallography Open Database", "before_relaxation": {"space_group": "P-42_1c", "cell": {"a": 13.607, "c": 6.509}, "sites": [["Ba", "8e", 0.0213, 0.3015, 0.4539], ["Ga", "8e", 0.1412, 0.7594, 0.9468], ["Sn", "2a", 0, 0, 0], ["Se", "8e", 0.0125, 0.6402, 0.9571], ["Se", "8e", 0.0877, 0.899, 0.7508], ["Se", "8e", 0.1962, 0.793, 0.2931]]}}, "measured": ["Measured at 153 K: a = 13.607 Å and c = 6.509 Å (Yin et al., Dalton Transactions, 2014; COD 7033349). The relaxed volume is 2.3% larger. In the measured cell, the relaxed fractional coordinates put every atom within 0.11 Å of its measured place. One Sn atom's 4 nearest Se in the measured crystal lie at a mean of 2.44 Å, and in the relaxed one the same atoms lie at a mean of 2.54 Å. Either the calculation or the measurement may be at fault, since published coordinates are often much less sure than the cell."], "notes_on_the_results": {"notes": ["Relaxed Ba₄Ga₄SnSe₁₂: space group P-42_1c, 42 atoms in the primitive cell, 29.35 Å³ per atom, 5.10 g/cm³", "Neighbours: Ba has 8 Se at 3.31 to 3.68 Å [1 more Se at 4.27 Å]. Ga has 4 Se at 2.36 to 2.44 Å [GaSe₄ tetrahedron, angles 101 to 116°]. Sn has 4 Se at 2.54 Å [SnSe₄ tetrahedron, angles 99 to 115°]. Se1 has 1 Ga at 2.36 Å and 4 Ba at 3.31 to 3.38 Å. Se2 has 1 Ga at 2.43 Å, 1 Sn at 2.54 Å (Ga–Se–Sn 104°) and 2 Ba at 3.44 and 3.68 Å. Se3 has 2 Ga at 2.41 and 2.44 Å (108° apart) and 2 Ba at 3.41 Å. The shortest Ba–Ga distance is 3.85 Å, Ga–Sn 3.91 Å and Ga–Ga 3.93 Å.", "Formation energy: −1.267 eV per atom, from bcc Ba (space group Im-3m), α-Ga (space group Cmce), white Sn (space group I4_1/amd; MS2 puts this form 43 meV per atom lower than grey Sn) and trigonal Se (space group P3_121).", "Magnetism: no moments survive from a start with parallel spins.", "Band gap (MS2): 1.88 eV, direct, at Γ."]}, "run_times": {"this_calculation": ["The learned potential PET-MAD, first guess at the structure, which DFT may not use (42 atoms): 18 s on 4 vCPUs (AMD EPYC).", "VASP, MS2 single point, 2 runs (42 atoms): 13 min (24 k-points) and 17 min (4 k-points, spin-polarised, light settings) on 16 vCPUs.", "The learned potential PET-OMat, finite-difference Hessian to precondition DFT's relaxation (42 atoms): 11 s on 4 vCPUs (Intel Xeon).", "VASP, MS2 relaxation (42 atoms, 4 k-points, 8 steps): 73 min on 16 vCPUs (AMD EPYC).", "VASP, MS2 single point with band energies (42 atoms, 8 k-points, bands at 51 k-points): 95 min on 16 vCPUs (AMD EPYC).", "Together these used 53 vCPU-hours."]}}